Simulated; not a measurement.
{"step": "O2* → 2 O*", "covered_by": "Cl*, 6 in the cell, or 6.0 a nm²", "face": "Rh(111)", "about": "Part of a network of reactions for the thermal atomic layer deposition of Rh on itself. The slab was cut from the crystal at rev-vdW-DF2's lattice (a = 3.811 Å), and is 6.6 Å thick, with its lowest 50% of atoms held. In rev-vdW-DF2's tests of this slab with Cl, CO and an adatom, a finer k-mesh than the energies' moved an energy of adsorption by up to 0.01 eV (0.6%), a wider cell (where the site was the same) by 0.04 eV (2.1%), and more held layers by 0.06 eV (3.0%), where the percentages are of those energies' mean size. The clean slab has no moment in rev-vdW-DF2, but r²SCAN+rVV10 has a magnetic state that is 3 meV an atom lower, which isn't used.", "method": "Plane-wave PAW DFT in our DFT code. rev-vdW-DF2 made the structures and vibrations, from starts that learned potentials proposed, and r²SCAN+rVV10, optB88-vdW and RPBE are single points on those structures. optB88-vdW is close kin to rev-vdW-DF2, so their agreement shows little. RPBE has no dispersion, so it binds large fragments too weakly, to the slab and to each other. A star marks what is adsorbed. Energies are electronic, with no zero-point energy unless they say so. PET-MAD ran with D3 dispersion. The slab is Rh64, with its lowest 32 atoms held, in a cell of 1.01 nm² by 22.5 Å, with a dipole correction. Its k-mesh is 2×2 shifted for structures and 3×3 shifted for energies, which are extrapolated from a Gaussian smearing of 0.2 eV. Each energy had a search for lower electronic states. rev-vdW-DF2's also tested for a magnet, and the other methods have spin only where it found one. In a bond or a structure the slab's atoms are marked (s) and the layer's (l), and z is from the slab's highest atom under the layer alone. Atoms count as bonded within 1.22 times the sum of their covalent radii plus 0.1 Å, and hollows of different stacking aren't told apart. Wavenumbers are with the slab held still, so by the reduced mass the stretch of a bond to one of its atoms is too low, by up to about half where that atom is much the lighter. The layer is held still too, so the stretch of a heavy atom's bond to one of its light atoms can be several times too low. The layer's copies are spectators, and whatever the equation names is added to them. Every structure has that same count, which stay whole on the slab but are arranged anew, and its energy is taken against the layer alone, as its own search arranged it, which needn't be the lowest way. What is added can squeeze the spectators into the rest of a small cell, which can cost more than on a wide face at this coverage. Only a metal atom that is added, bare or in a complex, may bond to spectators, and not if one of its ligands is their like. Any other bond to one counts as another species, and so as another step. Whether such a layer would form, or last at a process's temperature, isn't tested here. Each reactant and product is at its lowest found, in a cell of its own with the whole layer. But O2* was sought by landing the free molecule, so a lower form may lie behind a barrier. A path may pass through such a form, and the values still count from the given one.", "the_layer_alone_in_rev-vdW-DF2": {"copies_by_their_bonds": {"Cl to 3 Rh": 4, "Cl to 2 Rh": 2}}, "search": "The learned potential PET-MAD began 18 scans and 40 guesses with the bonds half made, tried tops in 64 further arrangements of the spectators, and refined the lowest. DFT tried 3 of its lowest paths, and a lower one may exist. Moves between sites, of the spectators too, are taken to be faster than the step.", "known_errors": ["Against 15 barriers of small molecules on Ru, Rh, Ir and NiAl, derived from measurements (three are those of functionals that match molecular beams, one of them RPBE), the mean absolute error was 0.41 eV (46% of the mean size) in rev-vdW-DF2, 0.50 (55%) in r²SCAN+rVV10, 0.35 (39%) in optB88-vdW and 0.16 (18%) in RPBE. On average rev-vdW-DF2 put the 7 from the gas 0.56 eV (77%) too low, the 5 splittings on the surface 0.29 eV (31%) too low and the 3 recombinations 0.28 eV (22%) too high. In rev-vdW-DF2, 29 differences between them of over 0.2 eV (0.87 on average) were 58% off, and 86% had the right sign. So rev-vdW-DF2 missed our pass mark (0.2 eV and 25%, with differences under 50% off and 85% right in sign). RPBE met it. Trends between faces are barely tested. No measured case had a halogen, a precursor or a large ligand, or was on Mo or a silicide.", "That check is of clean faces. Among spectators only two values were checked, water's binding among O on Ru and CO's barrier to burning among O on Rh (with 0.44 of a layer, against the measured 0.5), and the mean absolute error was 0.18 eV (20% of the mean size) in rev-vdW-DF2, 0.33 (37%) in r²SCAN+rVV10, 0.18 (21%) in optB88-vdW and 0.27 (30%) in RPBE. These are too few for a pass.", "A lower arrangement may exist. A fragment that is no step's reactant has seldom had such a start.", "Of 161 random states and tops on covered faces, a search twice as long from another seed found one lower by over 0.1 eV for 29 (18%), by 1.12 eV at most, and only a higher one for 25. It found one for 1 of the 2 that had none.", "In 14 random cases with no spin in the narrower cells, VASP's r²SCAN+rVV10 gave the saddles' heights over their two ends within 0.008 eV of this program's on average (1.0% of their mean size), and 0.04 eV at worst."], "outcome": "The top is a saddle that was converged on DFT's forces, with a negative curvature along its mode. DFT relaxations from its two sides gave the structures before and after it. Those could stop at 0.05 eV/Å, so either may be a shelf and no true minimum.", "top_above_the_reactants_eV": {"covered": {"rev-vdW-DF2": 0.29, "r²SCAN+rVV10": 0.35, "optB88-vdW": 0.26, "RPBE": 0.36, "range": "0.10 eV, 32% of their mean size (0.09 eV without RPBE)"}, "clean": {"rev-vdW-DF2": 0.09, "r²SCAN+rVV10": 0.15, "optB88-vdW": 0.08, "RPBE": 0.11}}, "top_above_the_free_molecule_eV": {"covered": {"rev-vdW-DF2": -0.99, "r²SCAN+rVV10": -0.82, "optB88-vdW": -1.08, "RPBE": -0.12, "range": "0.96 eV, 128% of their mean size (0.26 eV without RPBE)", "signs": "agree"}, "clean": {"rev-vdW-DF2": -1.61, "r²SCAN+rVV10": -1.56, "optB88-vdW": -1.66, "RPBE": -0.81}}, "top_above_the_products_eV": {"covered": {"rev-vdW-DF2": 2.3, "r²SCAN+rVV10": 2.56, "optB88-vdW": 2.31, "RPBE": 2.25, "range": "0.31 eV, 13% of their mean size (0.26 eV without RPBE)"}, "clean": {"rev-vdW-DF2": 2.81, "r²SCAN+rVV10": 3.08, "optB88-vdW": 2.8, "RPBE": 2.69}}, "reaction_energy_eV": {"covered": {"rev-vdW-DF2": -2.01, "r²SCAN+rVV10": -2.21, "optB88-vdW": -2.05, "RPBE": -1.89, "range": "0.32 eV, 16% of their mean size (0.20 eV without RPBE)", "signs": "agree"}, "clean": {"rev-vdW-DF2": -2.72, "r²SCAN+rVV10": -2.93, "optB88-vdW": -2.72, "RPBE": -2.58}}, "rise_of_the_top_from_the_clean_face_eV": {"rev-vdW-DF2": 0.63, "r²SCAN+rVV10": 0.74, "optB88-vdW": 0.58, "RPBE": 0.69, "range": "0.16 eV, 24% of their mean size (0.16 eV without RPBE)", "signs": "agree"}, "rates": {"about": "By transition-state theory, at kT/h over the highest in free energy of the top and the two sides, with no tunnelling, diffusion or count of equivalent paths. Where two fragments meet, a constant is per site, and is to be multiplied by both coverages. The adsorbate's atoms vibrate harmonically on a rigid slab, with imaginary modes and those under 50 cm⁻¹ raised to that, which understates the entropy of what is loosely bound. They leave out the layer's own vibrations and the entropy of its arrangements.", "°C": [200, 300, 400], "forward": {"rev-vdW-DF2_zero_point_change_to_the_top_eV": -0.04, "rev-vdW-DF2_prefactor_over_the_top_at_300_°C_per_s": "5.9e+12", "log10_rate_constant_per_s": {"rev-vdW-DF2": [10.0, 10.5, 10.9], "r²SCAN+rVV10": [9.4, 10.1, 10.5], "optB88-vdW": [10.3, 10.8, 11.1], "RPBE": [9.3, 10.0, 10.4], "range": [1.0, 0.8, 0.7], "range_without_RPBE": [0.9, 0.7, 0.6]}}, "backward": {"rev-vdW-DF2_zero_point_change_to_the_top_eV": -0.04, "rev-vdW-DF2_prefactor_over_the_top_at_300_°C_per_s": "1.7e+13", "log10_rate_constant_per_s": {"rev-vdW-DF2": [-10.9, -6.6, -3.6], "r²SCAN+rVV10": [-13.6, -8.9, -5.5], "optB88-vdW": [-11.0, -6.7, -3.7], "RPBE": [-10.3, -6.2, -3.2], "range": [3.3, 2.7, 2.3], "range_without_RPBE": [2.7, 2.3, 1.9]}}, "from_the_gas": {"about": "Of an ideal gas that is trapped at every collision, and then either leaves or takes this step, on 15 sites a nm². It assumes a free way to where the path begins, which may be a ready hole in the layer, so the real chance may be orders of magnitude lower.", "collisions_per_site_and_s_at_10_Pa": [14000.0, 13000.0, 12000.0], "log10_chance_per_collision_if_the_way_in_is_free": {"rev-vdW-DF2": [0.0, 0.0, 0.0], "r²SCAN+rVV10": [0.0, 0.0, 0.0], "optB88-vdW": [0.0, 0.0, 0.0], "RPBE": [-2.8, -3.0, -3.0], "range": [2.8, 3.0, 3.0], "range_without_RPBE": [0.0, 0.0, 0.0]}}}, "in_rev-vdW-DF2": {"apart": {"O2*": "O to 1 Rh (×2)", "O*": "O to 3 Rh"}, "along_the_path": {"before": {"eV_against_the_top_on_the_structures_mesh": -0.15, "parting_O1–O2_Å": 1.41, "bonded": "O to 2 Rh; O to 1 Rh"}, "top": {"eV_against_the_top_on_the_structures_mesh": 0.0, "parting_O1–O2_Å": 1.69, "bonded": "O to 2 Rh; O to 1 Rh"}, "after": {"eV_against_the_top_on_the_structures_mesh": -1.02, "parting_O1–O2_Å": 3.06, "bonded": "O to 3 Rh; O to 1 Rh"}}, "at_the_top": {"bonds_to_the_slab_Å": {"O1–Rh(s)": [1.98, 2.04], "O2–Rh(s)": [1.85]}, "bader_charge_e": -0.88, "bader_charges_e": {"O1": -0.46, "O2": -0.41}, "work_function_eV": {"the_layer_alone": 5.45, "with_it": 5.84}, "wavenumbers_cm-1": "405i 177 241 312 490 570", "to_the_nearest_spectators_Å": ["O1–Cl(l) 3.19", "O1–Cl(l) 3.43", "O2–Cl(l) 3.56"], "structure_Å": "O1 0.00 0.00 1.57; O2 -1.47 -0.80 1.80; Rh(s) 0.69 -0.95 -0.02; Rh(s) -0.64 1.33 0.16; Rh(s) -1.98 -1.02 0.04; Cl(l) -1.50 2.77 2.05; Cl(l) 2.73 -2.03 1.98; Cl(l) -4.73 0.61 1.84"}}, "doubts": ["The barrier to getting through the layer from the gas has no estimate here, and may be what limits this step.", "Some of these results are doubtful; see the notes after them."], "notes_on_the_results": {"doubts": ["In rev-vdW-DF2 1 of 3 starts of O2* on the clean face didn't stay as they were. The lowest of those became 2 O*, 2.59 eV below the given state, which may be short-lived."]}, "run_times": ["a search for a fragment's layers with the learned potential PET-MAD (80 atoms): 1,320 s on 16 vCPUs (AMD EPYC).", "anneals by molecular dynamics, and relaxations with a learned potential, and not DFT (70 atoms): 82 s on one shared H100.", "relaxations with a learned potential, and not DFT (70 atoms): 1 s on one shared H100.", "rev-vdW-DF2 relaxation of a slab in our DFT code, 5 runs (70 atoms): 43 to 78 s each on 16 vCPUs (AMD EPYC).", "rev-vdW-DF2 single point on a slab in our DFT code, with a search for lower electronic states, 3 runs (70 to 72 atoms): 22 to 318 s each on 16 vCPUs (AMD EPYC).", "a search for a fragment's poses with the learned potential PET-MAD (66 atoms): 126 s on 16 vCPUs (AMD EPYC).", "a search for a step's saddles with the learned potential PET-MAD, 2 runs (66 to 72 atoms): 215 to 616 s each on 16 vCPUs (AMD EPYC).", "a search for a fragment's poses among spectators with the learned potential PET-MAD (72 atoms): 183 s on 16 vCPUs (AMD EPYC).", "rev-vdW-DF2 search for a saddle and its ends in our DFT code, with the learned potential PET-MAD choosing the steps (72 atoms): 526 s on 16 vCPUs (AMD EPYC).", "r²SCAN+rVV10 single point on a slab in our DFT code, with a search for lower electronic states, 2 runs (70 to 72 atoms): 106 to 113 s each on 16 vCPUs (AMD EPYC).", "optB88-vdW single point on a slab in our DFT code, with a search for lower electronic states, 2 runs (70 to 72 atoms): 40 to 42 s each on 16 vCPUs (AMD EPYC).", "RPBE single point on a slab in our DFT code, with a search for lower electronic states, 2 runs (70 to 72 atoms): 27 to 32 s each on 16 vCPUs (AMD EPYC).", "rev-vdW-DF2 force constants of an adsorbate by finite differences in our DFT code (72 atoms): 132 s on 16 vCPUs (AMD EPYC)."]}